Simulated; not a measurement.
{"step": "AlH(N(CH3)3)* → Al(N(CH3)3)* + H*", "face": "Pt(111)", "about": "Part of a network of reactions for the thermal atomic layer deposition of Pt on itself. The slab was cut from the crystal at rev-vdW-DF2's lattice (a = 3.954 Å), and is 6.8 Å thick, with its lowest 50% of atoms held. In rev-vdW-DF2's tests of this slab with Cl, CO and an adatom, a finer k-mesh than the energies' moved an energy of adsorption by up to 0.02 eV (1.5%), a wider cell (where the site was the same) by 0.03 eV (1.7%), and more held layers by 0.04 eV (2.7%), where the percentages are of those energies' mean size.", "method": "Plane-wave PAW DFT in our DFT code. rev-vdW-DF2 made the structures and vibrations, from starts that learned potentials proposed, and r²SCAN+rVV10, optB88-vdW and RPBE are single points on those structures. optB88-vdW is close kin to rev-vdW-DF2, so their agreement shows little, and RPBE has no dispersion, so it binds large fragments too weakly. A star marks what is adsorbed. Each fragment is alone in its cell on a clean face, where a film that grows is crowded and rough. Energies are electronic, with no zero-point energy unless they say so. The slab is Pt76, with its lowest 38 atoms held, in a cell of 1.29 nm² by 25 Å, with a dipole correction. Its k-mesh is 2×2 shifted for structures and 3×3 shifted for energies, which are extrapolated from a Gaussian smearing of 0.2 eV. Each energy had a search for lower electronic states. rev-vdW-DF2's also tested for a magnet, and the other methods have spin only where it found one. Wavenumbers are with the slab held still, so by the reduced mass the stretch of a bond to one of its atoms is too low, by up to about half where that atom is much the lighter. Reactants and products are each at their lowest found, and apart, from runs that aren't among those timed here. Atoms count as bonded within 1.22 times the sum of their covalent radii plus 0.1 Å, and hollows of different stacking aren't told apart.", "search": "The learned potential PET-MAD began 18 scans and 40 guesses with the bonds half made, and refined the lowest, which it also tried at 24 other places. Another learned potential climbed from 32 copies of the lowest tops. DFT tried 4 of the lowest paths, and a lower one may exist. Moves between sites and conformers are taken to be faster than the step. One calculator jumped between all these structures, which is the likely cause of any warning on its trajectory's energy.", "known_errors": ["Against 15 barriers of small molecules on Ru, Rh, Ir and NiAl, derived from measurements (three are those of functionals that match molecular beams, one of them RPBE), the mean absolute error was 0.41 eV (46% of the mean size) in rev-vdW-DF2, 0.50 (55%) in r²SCAN+rVV10, 0.35 (39%) in optB88-vdW and 0.16 (18%) in RPBE. On average rev-vdW-DF2 put the 7 from the gas 0.56 eV (77%) too low, the 5 splittings on the surface 0.29 eV (31%) too low and the 3 recombinations 0.28 eV (22%) too high. In rev-vdW-DF2, 29 differences between them of over 0.2 eV (0.87 on average) were 58% off, and 86% had the right sign. So rev-vdW-DF2 missed our pass mark (0.2 eV and 25%, with differences under 50% off and 85% right in sign). RPBE met it. Trends between faces are barely tested. No measured case had a halogen, a precursor or a large ligand, or was on Mo or a silicide.", "In all 26 whole reactions that were checked against tabulated enthalpies (of metal halides, carbonyls and RuO₄), all four methods put the way from the gaseous precursor to the film too far uphill, by a mean 1.6 to 1.9 eV a molecule (47% to 57% of the mean size). Their spread doesn't show this error, and how it's shared among the steps is unknown.", "A random 162 steps were searched again on PET-MAD alone, about three times as hard and from another seed. In rev-vdW-DF2 its top was over 0.1 eV lower (about 14% of a typical barrier) in 24, and that much higher in 11. Only 10 of the lower ones were converged saddles that lead to the products, and those were at most 0.5 eV lower.", "As a test of the program alone, VASP made r²SCAN+rVV10 single points on the same structures for 1099 steps of smaller fragments without spin. Its barriers differed from our DFT code's by a mean 0.004 eV (0.6% of their mean size), and by at most 0.03."], "outcome": "The top is a saddle that was converged on DFT's forces, with a negative curvature along its mode. DFT relaxations from its two sides gave the structures before and after it. Those could stop at 0.05 eV/Å, so either may be a shelf and no true minimum. The saddle's mode hardly changes the reacting Al–H distance, so it's mainly another motion, such as a turn, a slide or an approach to the slab.", "top_above_the_reactants_eV": {"rev-vdW-DF2": 0.02, "r²SCAN+rVV10": 0.0, "optB88-vdW": 0.04, "RPBE": 0.04, "range": "0.04 eV, of values near zero (0.04 eV without RPBE)"}, "reaction_energy_eV": {"rev-vdW-DF2": -0.79, "r²SCAN+rVV10": -0.97, "optB88-vdW": -0.66, "RPBE": -0.75, "range": "0.31 eV, 39% of their mean size (0.31 eV without RPBE)", "signs": "agree"}, "rates": {"about": "By transition-state theory, at kT/h over the highest in free energy of the top and the two sides, with no tunnelling, diffusion or count of equivalent paths. Where two fragments meet, a constant is per site, and is to be multiplied by both coverages. The adsorbate's atoms vibrate harmonically on a rigid slab, with imaginary modes and those under 50 cm⁻¹ raised to that, which understates the entropy of what is loosely bound.", "°C": [200, 300, 400], "forward": {"rev-vdW-DF2_zero_point_change_to_the_top_eV": -0.02, "rev-vdW-DF2_prefactor_over_the_top_at_300_°C_per_s": "2.8e+12", "log10_rate_constant_per_s": {"rev-vdW-DF2": [12.4, 12.5, 12.5], "r²SCAN+rVV10": [12.6, 12.6, 12.6], "optB88-vdW": [12.3, 12.3, 12.4], "RPBE": [12.3, 12.3, 12.4], "range": [0.3, 0.3, 0.2], "range_without_RPBE": [0.3, 0.3, 0.2]}}, "backward": {"rev-vdW-DF2_zero_point_change_to_the_top_eV": -0.01, "rev-vdW-DF2_prefactor_over_the_top_at_300_°C_per_s": "4.9e+12", "log10_rate_constant_per_s": {"rev-vdW-DF2": [4.1, 5.6, 6.7], "r²SCAN+rVV10": [2.3, 4.2, 5.5], "optB88-vdW": [5.3, 6.6, 7.5], "RPBE": [4.4, 5.9, 6.9], "range": [3.0, 2.4, 2.0], "range_without_RPBE": [3.0, 2.4, 2.0]}}}, "in_rev-vdW-DF2": {"apart": {"AlH(N(CH3)3)*": "Al to 3 Pt", "Al(N(CH3)3)*": "Al to 3 Pt", "H*": "H to 3 Pt"}, "along_the_path": {"before": {"eV_against_the_top_on_the_structures_mesh": -0.02, "parting_Al1–H15_Å": 1.61, "bonded": "Al to 3 Pt"}, "top": {"eV_against_the_top_on_the_structures_mesh": 0.0, "parting_Al1–H15_Å": 1.63, "bonded": "Al to 3 Pt"}, "after": {"eV_against_the_top_on_the_structures_mesh": -0.63, "parting_Al1–H15_Å": 2.34, "bonded": "Al to 3 Pt; H to 1 Pt"}}, "at_the_top": {"bonds_to_the_slab_Å": {"Al1–Pt(s)": [2.43, 2.43, 2.59]}, "own_bonds_Å": {"Al1–N6": 2.04, "C2–N6": 1.49, "N6–C7": 1.49, "N6–C11": 1.49, "Al1–H15": 1.63}, "bader_charge_e": 1.54, "bader_charges_e": {"Al1": 2.17, "C2": 0.27, "N6": -1.15, "C7": 0.28, "C11": 0.27}, "work_function_eV": {"clean": 5.95, "with_it": 4.24}, "d_band_centre_of_the_bonded_atoms_when_clean_eV": -2.18, "largest_move_of_a_slab_atom_Å": 0.1, "wavenumbers_cm-1": "135i 26 32 100 121 149 192 235 250 286 298 334 397 409 439 470 515 797 973 977 1034 1081 1082 1217 1221 1226 1389 1390 1420 1422 1429 1436 1449 1454 1462 1687 2913 2928 2936 2986 3009 3016 3027 3035 3048", "structure_Å": "Al1 0.00 0.00 1.89; C2 2.61 0.05 3.34; H3 3.14 0.19 4.30; H4 2.95 0.79 2.61; H5 2.81 -0.95 2.94; N6 1.14 0.20 3.57; C7 0.69 -0.82 4.55; H8 0.88 -1.82 4.14; H9 -0.39 -0.70 4.73; H10 1.24 -0.70 5.49; C11 0.86 1.57 4.09; H12 1.22 2.31 3.36; H13 1.37 1.71 5.05; H14 -0.22 1.69 4.23; H15 -1.47 -0.13 2.59; Pt(s) 0.84 -1.37 0.08; Pt(s) 0.51 1.53 0.07; Pt(s) -1.81 -0.21 0.05"}}, "doubts": ["Some of these results are doubtful; see the notes after them."], "notes_on_the_results": {"doubts": ["AlH(N(CH3)3)* has a pose 0.56 eV lower in rev-vdW-DF2 that counts as broken, though its Al–H distance is only 2.26 Å, so its energy depends on where a bond is taken to end."]}, "run_times": ["a search for a fragment's poses with the learned potential PET-MAD (91 atoms): 699 s on 16 vCPUs (AMD EPYC).", "a search for a step's saddles with the learned potential PET-MAD (91 atoms): 1,257 s on 16 vCPUs (Intel Xeon).", "rev-vdW-DF2 search for a saddle and its ends in our DFT code, with the learned potential PET-MAD choosing the steps, 2 runs (91 atoms): 548 to 1,778 s each on 16 vCPUs (Intel Xeon).", "rev-vdW-DF2 relaxation of a slab in our DFT code (76 atoms): 85 s on 16 vCPUs (Intel Xeon).", "rev-vdW-DF2 single point on a slab in our DFT code, with a search for lower electronic states, 3 runs (76 to 91 atoms): 26 to 726 s each on 16 vCPUs (AMD EPYC).", "r²SCAN+rVV10 single point on a slab in our DFT code, with a search for lower electronic states, 2 runs (76 to 91 atoms): 201 to 284 s each on 16 vCPUs (AMD EPYC).", "optB88-vdW single point on a slab in our DFT code, with a search for lower electronic states, 2 runs (76 to 91 atoms): 85 to 106 s each on 16 vCPUs (AMD EPYC).", "RPBE single point on a slab in our DFT code, with a search for lower electronic states, 2 runs (76 to 91 atoms): 88 to 92 s each on 16 vCPUs (AMD EPYC, Intel Xeon).", "searches for saddles and their ends with a learned potential, and not DFT (91 atoms): 20 s on one shared H100.", "rev-vdW-DF2 force constants of an adsorbate by finite differences in our DFT code, 3 runs (91 atoms): 1,028 to 2,682 s each on 16 vCPUs (AMD EPYC, Intel Xeon)."]}